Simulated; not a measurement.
{"formula": "Sr2VO4", "space_group": "Pna2_1", "property": "band gap", "method": {"name": "HSE06, without phonons or spin–orbit coupling", "program": "dft", "known_error": "In our tests on seven magnetic oxides of Ti or V, HSE06's gap was 0.9 to 2.2 eV wider than the measured one."}, "notes": ["Excitations within a partly filled d shell can absorb light far below this gap.", "Coordinates of k are in the reciprocal axes of the conventional cell.", "The remaining notes are on the crystal's structure and ground state.", "A crystal with this formula and space group has been made, but this one began from another, predicted structure, and needn't have the same arrangement of atoms.", "r²SCAN+U can choose the wrong magnetic order, or give one to a crystal that really has none.", "A U can give moments to a compound with one d electron that really has none, as it does the metal SrVO₃, and VO₂, whose ions really pair."], "caution": "The crystal's structure or ground state is in some doubt; see the notes after the results.", "values": {"band_gap_eV": 2.73, "gap_type": "direct", "valence_top_at": "Γ", "conduction_bottom_at": "Γ", "least_direct_gap_eV": 2.73, "sizes_of_the_largest_moments_within_atomic_spheres_μB": {"V": 0.72}}, "measured": ["Measured on Sr2VO4 (I4/mmm): band gap 0.2 eV (film, optical conductivity)."], "structure": {"cell": {"a": 14.03, "b": 5.805, "c": 10.136}, "sites": [["Sr", "4a", 0.0494, 0.2311, 0], ["Sr", "4a", 0.1205, 0.1903, 0.357], ["Sr", "4a", 0.1302, 0.7291, 0.778], ["Sr", "4a", 0.205, 0.6918, 0.1333], ["V", "4a", 0.0283, 0.2755, 0.6471], ["V", "4a", 0.2227, 0.6973, 0.4886], ["O", "4a", 0.012, 0.0647, 0.7693], ["O", "4a", 0.0274, 0.4694, 0.2173], ["O", "4a", 0.046, 0.7836, 0.0046], ["O", "4a", 0.1222, 0.8639, 0.5362], ["O", "4a", 0.1385, 0.3852, 0.5846], ["O", "4a", 0.1992, 0.1398, 0.1315], ["O", "4a", 0.209, 0.4501, 0.9251], ["O", "4a", 0.2426, 0.5073, 0.3536]], "relaxed_in": "r²SCAN+U (U = 1 eV on V)", "starting_structure": "a calculated one from the Open Quantum Materials Database"}, "ground_state": {"method": "r²SCAN+U", "program": "dft", "energy_above_hull_meV_per_atom": 8, "band_gap_eV": 1.13, "magnetic_order": "antiferromagnetic"}, "notes_on_the_results": {"notes": ["The valence bands are as high at the zone-boundary point k = (0.5, 0, 0), to within 0.01 eV.", "The remaining notes are on the crystal's structure and ground state.", "Another structure of this formula, a measured one (COD 1008477) in space group I4/mmm, lies 8 meV per atom below the crystal."]}, "run_times": {"this_property": ["HSE06 single point with band energies (56 atoms, 8 k-points, bands at 4 k-points, spin-polarised): 2.1 min on 32 vCPUs (AMD EPYC)."]}}